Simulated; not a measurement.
{"formula": "Ba3P2Se8", "space_group": "P2_1/c", "property": "point defect", "of": {"defect": "K on Ba's site", "site": ["Ba", "4e", 0.4231, 0.516, 0.3271]}, "method": {"name": "r²SCAN+rVV10 supercell at one k-point, searched from several starting structures in PBEsol, corrected for its size, and set against HSE06's band edges", "program": "VASP 6.6.1, with our DFT code for the band edges and the permittivity, and pydefect 0.10.1 for the correction", "known_error": "Twenty-four acceptors' levels were 0.26 eV from measured ones on average, and mostly too deep, and localised holes were up to 0.8 eV too deep; formation energies were 0.5 eV off for Schottky and Frenkel pairs, nearly all in halides, and a like calculation of neutral oxygen vacancies was 0.8 eV off."}, "notes": ["Only the nearest neighbours are listed, so longer bonds may be left out.", "The remaining notes are on the crystal's structure and ground state.", "The gap in r²SCAN+rVV10 is typically 20 to 30% too narrow, by our tests."], "caution": "Some of these results are doubtful; see the notes after them.", "structure": {"cell": {"a": 18.019, "b": 6.888, "c": 12.241, "beta": 89.69}, "sites": [["Ba", "4e", 0.0783, 0.0083, 0.1478], ["Ba", "4e", 0.2545, 0.0682, 0.4719], ["Ba", "4e", 0.4231, 0.516, 0.3271], ["P", "4e", 0.1389, 0.5459, 0.3326], ["P", "4e", 0.3619, 0.0206, 0.1673], ["Se", "4e", 0.0695, 0.716, 0.8975], ["Se", "4e", 0.0908, 0.2309, 0.8927], ["Se", "4e", 0.1248, 0.5472, 0.1537], ["Se", "4e", 0.2486, 0.5856, 0.409], ["Se", "4e", 0.2513, 0.1429, 0.2005], ["Se", "4e", 0.3781, 0.7345, 0.0913], ["Se", "4e", 0.4199, 0.0098, 0.326], ["Se", "4e", 0.421, 0.2345, 0.0646]], "relaxed_in": "r²SCAN+rVV10", "starting_structure": "a calculated one from the Materials Project"}, "values": {"host_band_gap_eV": 2.04, "stable_charges": [0, -1], "further_charges_may_be_stable": true, "transition_levels": [{"charges": "0/-1", "above_valence_band_eV": 0.28, "below_conduction_band_eV": 1.76, "kind": "hole localised at the defect"}], "formation_energy_with_fermi_level_at_valence_band_top_eV": {"0": 0.75, "-1": 1.03}, "formation_energy_with_fermi_level_in_mid_gap_eV": 0.01, "growth_for_these_energies": {"favours_the_defect": "most", "chemical_potentials_from_elements_at_0_K_eV": {"K": -2.28, "Ba": -4.65}, "in_equilibrium_with": ["the phases into which the crystal would decompose, in its place", "solid BaSe from the Materials Project", "solid Ba₂P₂Se₆ from the Materials Project", "solid KBaPSe₄ from the Materials Project"]}, "unpaired_electrons": {"0": 1, "-1": 0}, "capture_of_a_carrier": {"charge_before": 0, "captures": "electron", "zero_phonon_line_eV": 1.76, "relaxation_energy_eV": 0.45, "mean_phonon_energy_meV": 26, "huang_rhys_factor": 17.0, "classical_barrier_to_nonradiative_capture_eV": 0.96, "emission_peak_if_radiative_eV": 1.31, "emission_width_at_300_K_eV": 0.37}}, "ground_state": {"method": "r²SCAN+rVV10", "program": "our DFT code", "energy_above_hull_meV_per_atom": 7, "magnetic_order": "none"}, "notes_on_the_results": {"notes": ["Charges from +1 to −1 were calculated, in a supercell of 104 atoms whose images lie 13.8 Å apart. There, at one mean-value k-point, away from Γ, VASP relaxed ten defect structures with PBEsol, and then, with r²SCAN+rVV10, the best at each charge that the defect held. A relaxation stops, often at its first step in the second functional, once it is predicted to gain under 4 meV more in the first or 8 meV in the second, and that gain is counted. One that runs out of steps may have up to 50 meV left. The size correction (after Kumagai and Oba) uses a static permittivity of 11.2 to 13.6 by axis. Of three sites it is on the one that is lowest at a charge of −1, by 0.11 and 0.16 eV in PBEsol. Its other charges were started only there, and on another site its levels may differ.", "Aligned by the mean electrostatic potential, HSE06's valence-band top lies 0.31 eV below r²SCAN+rVV10's, and its conduction-band bottom 0.25 eV above r²SCAN+rVV10's, whose gap is 1.48 eV with the supercell's settings. Unless it is said below, a deep level stays put while those edges move, so its depth changes by that edge's shift.", "At the level (0/−1) the hole is localised on a single Se (one with 2 Ba, 1 K and 1 P neighbours). Its energy is taken from the orbital that it empties, in the distorted cell with that orbital filled, since r²SCAN would spread it out, and moves with the valence-band top from r²SCAN to HSE06. It isn't known whether the defect can turn positive, since no starting structure put a second hole into the first one's distortion.", "At a charge of −1, it has 9 Se at 3.34 to 3.87 Å and 2 P at 3.90 to 4.06 Å, where Ba had 9 Se at 3.33 to 3.75 Å and 2 P at 3.88 to 4.09 Å. At a charge of 0 the defect has the localised hole. 48% of its orbital is on one Se, with 30% in all on three more Se nearby. The first Se's bond to P, of 2.19 Å, lengthens by 0.03 Å, its bond to K, of 3.34 Å, shortens by 0.04 Å, and its 2 bonds to Ba, of 3.42 to 3.57 Å, lengthen by between 0.07 and 0.31 Å. The Se moves 0.32 Å relative to those neighbours.", "These energies put the crystal 7 meV per atom above its competing phases of other formulas, which is within the functional's error, so it is taken as level with them, which narrows the chemical potentials' range or fixes them.", "At a charge of 0 the defect can capture an electron from the conduction-band bottom, which frees 1.76 eV. The atoms then move, by 6.3 amu^½ Å in mass-weighted distance, and give 0.45 eV to phonons, so the emission peaks at 1.31 eV. Of that relaxation, 0.12 eV is the correction for the cell's size, mostly for the ions' polarisation beyond it. The motion and its forces are only those within the cell. By the forces that set off that motion, the phonons' mean energy is 26 meV, and so the Huang–Rhys factor is 17. That makes the band 0.26 eV wide at half its height in the cold, and 0.37 eV at 300 K. The two states' parabolas cross 0.96 eV up, which is the classical barrier to capture without light. Any error in HSE06's gap passes into these energies. Stiff modes rule the phonons' mean energy, so the Huang–Rhys factor is a lower bound. In our tests in GaN, this method's emission peaks were 0.15 to 0.9 eV too low.", "With the Fermi level less than 1.01 eV below the conduction-band bottom its energy is below zero, so it would form until it had pushed the Fermi level back.", "The remaining notes are on the crystal's structure and ground state.", "Learned potentials relaxed some other structures of this formula and put them higher, and DFT didn't calculate them, so one may still be lower."]}, "run_times": {"this_property": ["Our DFT code, r²SCAN single point, 2 runs (52 atoms): 12 s (8 k-points) and 31 s (30 k-points) on 16 vCPUs (AMD EPYC).", "Our DFT code, r²SCAN single point with band energies, 3 runs (52 atoms): from 19 s (8 k-points, bands at 5 k-points) to 51 s (8 k-points, bands at 32 k-points) on 16 vCPUs (AMD EPYC), summing to 1.7 min.", "Our DFT code, HSE06 single point (52 atoms, 4 k-points): 7.3 min on 32 vCPUs (AMD EPYC).", "Our DFT code, r²SCAN DFPT Γ-point phonons, permittivity and Born charges with their ground state (52 atoms, 12 k-points, further k-points of its own for the field's response): 15 min on 16 vCPUs (AMD EPYC).", "pydefect, finite-size charge corrections, 18 runs: 2 to 5 s each on 4 vCPUs, summing to 48 s.", "Its runs, timed or not, include those on the perfect crystal, and any on an element, but not those behind its hull of competing phases."]}}